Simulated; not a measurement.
{"material": "amorphous SiO₂/largely crystalline HfO₂ with an oxide layer of 75% Ti and 25% Ge", "family": "dipole layers between amorphous silica and largely crystalline hafnia", "design": {"dopant": "Ti", "codopant": "Ge", "share": 25}, "added_cations_1e14_per_cm2": {"Ge": 1.81, "Ti": 5.44}, "method": "Learned potentials made this structure. NEP89 quenched the two films, and PET-MAD relaxed them, and then, with every mass set to 25 u, melted the middle of the stack at 5000 K, held it at 3200 K for 4.5 ps, cooled it to 1400 K in 9 ps and then to 100 K, and relaxed it. r²SCAN at 500 eV (PAW, Γ point, dipole correction) then relaxed it for up to 12 steps, towards 0.12 eV/Å. Atoms tagged 0 stayed where the potentials put them, and those tagged 2 moved as one body. The undoped stacks' and crystalline oxides' values were calculated beforehand in the DFT code, with the same PAW files. A threshold shift is the vacuum step of a blank, which is the same stack with a layer of HfO₂, less this stack's.", "check_against_measurements": "This method missed its check: for six elements, differences between mean shifts were 0.32 V off, where 0.25 was allowed and predicting no change gives 0.44. That supports a large change's direction, and not its size. The other quantities are unchecked. No measured shift was compared for Ge. Measured with Ti alone, in other stacks: about +0.25 V for 1 nm of its oxide (Maeng et al., Applied Physics Letters 96, 082905, 2010).", "limits": "There is no silicon channel, gate metal or fixed charge, and the layer was put at the interface by hand. The potentials have no explicit long-range electrostatics. PET-MAD's energies favour large dipoles more than r²SCAN's do, so it probably exaggerates differences between layers. The slab's free faces can set its gap. The melt's height is fixed by an assumed volume for each oxide, which the added thickness mostly repeats.", "note": "This is one small glass. Its step scatters from glass to glass by 0.6 to 1.2 V, depending on the layer, so only the mean of many is a prediction. A state's shares are as the DFT code divides it among the atoms, and another division would give other shares.", "zero_of_the_shifts": "The blank only adds HfO₂ to HfO₂, which should shift nothing, yet its vacuum step lies 0.26 ± 0.05 V from that of the stack with no layer, for an unknown cause. So the zero of these shifts is unsure by about that much, and those from the blank were mostly more negative than the measured ones. This layer's mean shift is negative from the blank and positive from the stack with no layer, so the calculation doesn't show which way it moves a threshold.", "threshold_shift_of_all_cells_V": {"mean": -0.078, "standard_error": 0.054, "cells": 124, "mean_from_the_stack_with_no_layer": 0.187}, "r2SCAN": {"vacuum_step_hafnia_less_silica_eV": -2.095, "slab_gap_eV": 3.517, "highest_filled_state_shares": {"Si": 0.03, "O": 0.96, "Hf": 0.0, "Ti": 0.01, "Ge": 0.0}, "lowest_empty_state_shares": {"Si": 0.01, "O": 0.21, "Hf": 0.03, "Ti": 0.76, "Ge": 0.0}, "threshold_shift_V": 0.722, "largest_force_left_eV_per_angstrom": 0.106, "dopants": {"Ge": {"effective_coordination_number": 3.86, "oxygen_bond_angstrom": 1.759, "share_of_its_oxygens_on_Si": 0.12, "share_of_its_oxygens_on_Hf": 0.62}, "Ti": {"effective_coordination_number": 4.19, "oxygen_bond_angstrom": 1.865, "share_of_its_oxygens_on_Si": 0.36, "share_of_its_oxygens_on_Hf": 0.45}}, "Si_O_Si_bridges": 43, "oxygens_on_one_Si": 10, "O_O_bonds": 0}, "structure_from_the_learned_potentials": {"cell_angstrom": [10.5, 10.5, 29.0], "elements": "Si Si Si O Si O Si O O O O Si Si Si Si O O Si O Si Si O O Si O Si O O Si O O Si O Si O Si Si O Si Si Si O O O O O O O O Si O O O O Si O O O O O O O O O O O O O O O O O O Hf Hf O O O O O O O O O Hf O O O O O O O O Hf O O O Hf O Hf O O Hf O Hf Hf Hf O O O Hf O O Hf Hf O O Hf O O Hf Hf O O O Hf Hf O O Hf Hf O Hf O O O O Hf Hf O O Hf O O O Ti O O O Ti O Ge O O O O O Ti Ti O O O O O O Ge Ti Ti", "tags": "101111000111011101011101101001101000010001110000010101001001000001010111211112112111222122212111221211221122222222112222112121111211212112121221111111111111111111111111", "positions_angstrom": [[2.694, 6.921, 11.553], [4.583, 10.281, 6.204], [5.449, 6.134, 11.051], [0.742, 2.299, 10.365], [0.332, 9.661, 14.789], [8.056, 3.918, 10.218], [7.96, 3.932, 8.59], [3.571, 0.845, 5.446], [2.392, 4.998, 7.708], [6.942, 3.061, 18.543], [5.794, 6.993, 9.716], [8.165, 5.188, 11.247], [2.43, 1.911, 5.963], [2.206, 1.968, 10.985], [4.717, 3.177, 10.449], [2.953, 0.877, 10.002], [4.439, 0.126, 7.807], [5.731, 2.018, 12.973], [9.932, 1.533, 7.462], [9.515, 3.349, 13.349], [10.071, 1.357, 10.99], [4.275, 6.737, 12.005], [4.771, 2.489, 8.985], [0.661, 8.989, 11.782], [5.124, 4.696, 10.418], [3.667, 1.329, 8.609], [2.877, 6.491, 9.971], [2.744, 3.464, 5.535], [8.448, 7.494, 6.761], [8.97, 0.955, 9.876], [0.344, 0.023, 11.447], [3.612, 7.319, 6.491], [3.176, 3.255, 10.958], [7.721, 10.218, 6.023], [0.664, 5.128, 5.842], [2.115, 6.365, 8.54], [6.062, 6.389, 8.23], [5.685, 2.262, 11.382], [2.249, 4.91, 6.083], [8.604, 1.15, 8.316], [9.87, 1.815, 5.859], [4.466, 1.115, 13.39], [10.291, 8.241, 10.636], [8.772, 6.313, 10.262], [9.361, 3.34, 5.521], [0.924, 1.578, 5.394], [7.606, 2.42, 8.131], [9.434, 7.773, 8.039], [8.337, 8.736, 5.721], [9.882, 7.18, 9.491], [4.711, 6.505, 7.37], [6.999, 1.122, 13.466], [7.852, 10.403, 7.635], [0.612, 8.78, 16.131], [9.651, 4.77, 6.265], [9.295, 4.494, 7.838], [0.6, 6.245, 9.058], [6.132, 10.405, 5.677], [3.072, 6.178, 5.435], [8.972, 4.652, 12.532], [4.128, 8.732, 5.905], [7.008, 7.414, 7.455], [8.808, 6.131, 5.931], [6.715, 4.896, 8.219], [2.352, 7.602, 7.501], [0.304, 8.825, 13.377], [8.712, 0.802, 5.279], [2.038, 1.606, 12.55], [2.51, 1.845, 7.59], [4.196, 8.5, 16.15], [6.824, 5.872, 11.87], [1.611, 6.152, 12.514], [8.617, 1.631, 23.647], [3.421, 6.925, 19.545], [8.431, 10.227, 19.608], [2.407, 6.612, 17.689], [9.829, 10.373, 18.145], [8.587, 3.381, 21.693], [1.933, 10.426, 17.838], [1.887, 1.605, 19.762], [0.932, 8.617, 23.721], [4.451, 8.663, 20.116], [7.756, 5.789, 17.615], [2.078, 5.112, 19.739], [4.741, 5.119, 22.177], [8.62, 8.623, 23.657], [8.584, 10.37, 21.701], [2.012, 8.522, 19.505], [5.861, 3.372, 21.881], [3.371, 1.623, 23.659], [8.59, 6.881, 21.692], [1.862, 10.44, 14.799], [0.617, 6.875, 21.892], [3.178, 3.288, 19.536], [8.694, 2.77, 14.626], [9.826, 5.201, 20.015], [3.372, 8.614, 23.647], [7.331, 6.872, 23.273], [3.909, 1.045, 15.965], [9.997, 5.127, 22.178], [6.755, 0.182, 16.31], [10.075, 6.889, 18.026], [7.325, 3.376, 23.273], [3.338, 6.852, 21.699], [8.502, 6.786, 19.463], [3.25, 10.35, 19.609], [9.997, 8.622, 22.19], [3.331, 10.376, 21.702], [3.332, 3.363, 21.693], [3.37, 5.11, 23.653], [9.998, 1.624, 22.185], [0.93, 1.625, 23.716], [0.928, 5.125, 23.711], [7.328, 10.374, 23.281], [6.149, 8.988, 17.386], [0.775, 4.927, 16.201], [0.609, 3.374, 21.895], [2.082, 10.37, 23.291], [6.182, 8.62, 23.705], [0.61, 10.372, 21.907], [8.495, 3.55, 19.629], [5.872, 4.961, 18.371], [6.176, 5.123, 23.702], [4.486, 10.262, 17.948], [8.618, 5.131, 23.644], [0.721, 5.143, 18.291], [5.668, 1.644, 17.627], [7.227, 5.24, 19.939], [6.435, 2.648, 15.978], [2.08, 6.866, 23.284], [0.518, 8.704, 18.156], [9.93, 3.462, 18.235], [4.74, 1.624, 22.183], [9.724, 8.566, 20.018], [6.178, 1.629, 23.706], [9.428, 1.622, 19.978], [7.413, 8.429, 18.895], [4.748, 8.618, 22.18], [0.462, 1.655, 18.307], [5.856, 10.373, 21.897], [7.268, 7.953, 16.068], [2.081, 3.37, 23.282], [5.863, 6.869, 21.882], [4.562, 5.087, 19.992], [9.42, 0.007, 14.868], [7.922, 1.116, 15.01], [2.203, 8.491, 11.6], [7.37, 5.281, 14.92], [0.427, 3.916, 13.959], [3.698, 6.671, 16.317], [4.533, 3.359, 18.034], [1.324, 3.293, 15.932], [1.896, 3.314, 17.818], [9.503, 2.112, 12.291], [2.727, 3.099, 14.924], [2.553, 6.405, 15.009], [0.462, 1.841, 16.275], [2.892, 1.453, 14.14], [3.111, 10.077, 16.396], [4.992, 6.904, 18.118], [5.597, 3.54, 13.58], [5.024, 5.194, 16.172], [4.445, 1.576, 19.988], [9.851, 6.564, 14.813], [6.803, 0.387, 18.796], [6.059, 4.153, 15.142], [0.88, 5.803, 14.259], [8.263, 6.47, 15.905]]}, "structure_after_r2SCAN": {"cell_angstrom": [10.5, 10.5, 29.0], "elements": "Si Si Si O Si O Si O O O O Si Si Si Si O O Si O Si Si O O Si O Si O O Si O O Si O Si O Si Si O Si Si Si O O O O O O O O Si O O O O Si O O O O O O O O O O O O O O O O O O Hf Hf O O O O O O O O O Hf O O O O O O O O Hf O O O Hf O Hf O O Hf O Hf Hf Hf O O O Hf O O Hf Hf O O Hf O O Hf Hf O O O Hf Hf O O Hf Hf O Hf O O O O Hf Hf O O Hf O O O Ti O O O Ti O Ge O O O O O Ti Ti O O O O O O Ge Ti Ti", "tags": "101111000111011101011101101001101000010001110000010101001001000001010111211112112111222122212111221211221122222222112222112121111211212112121221111111111111111111111111", "positions_angstrom": [[2.832, 6.949, 11.467], [4.583, 10.281, 6.204], [5.552, 6.099, 11.057], [0.878, 2.35, 10.37], [0.576, 9.613, 14.67], [8.116, 3.911, 10.209], [7.96, 3.932, 8.59], [3.571, 0.845, 5.446], [2.392, 4.998, 7.708], [7.267, 2.945, 18.355], [5.863, 6.973, 9.73], [8.262, 5.163, 11.242], [2.43, 1.911, 5.963], [2.306, 1.914, 11.019], [4.842, 3.129, 10.457], [2.998, 0.833, 10.0], [4.439, 0.126, 7.807], [5.961, 1.901, 12.808], [9.932, 1.533, 7.462], [9.725, 3.317, 13.261], [10.192, 1.366, 10.903], [4.382, 6.756, 11.976], [4.771, 2.489, 8.985], [0.792, 8.998, 11.656], [5.178, 4.669, 10.444], [3.667, 1.329, 8.609], [2.96, 6.467, 9.916], [2.744, 3.464, 5.535], [8.448, 7.494, 6.761], [9.029, 0.982, 9.858], [0.481, 0.014, 11.266], [3.612, 7.319, 6.491], [3.364, 3.126, 11.136], [7.721, 10.218, 6.023], [0.664, 5.128, 5.842], [2.115, 6.365, 8.54], [6.062, 6.389, 8.23], [5.939, 2.209, 11.232], [2.249, 4.91, 6.083], [8.604, 1.15, 8.316], [9.87, 1.815, 5.859], [4.66, 1.004, 13.143], [10.361, 8.229, 10.595], [8.805, 6.32, 10.268], [9.361, 3.34, 5.521], [0.924, 1.578, 5.394], [7.606, 2.42, 8.131], [9.434, 7.773, 8.039], [8.337, 8.736, 5.721], [9.901, 7.174, 9.473], [4.711, 6.505, 7.37], [7.226, 1.036, 13.338], [7.852, 10.403, 7.635], [0.778, 8.66, 15.963], [9.651, 4.77, 6.265], [9.295, 4.494, 7.838], [0.617, 6.227, 9.073], [6.132, 10.405, 5.677], [3.072, 6.178, 5.435], [9.166, 4.63, 12.467], [4.128, 8.732, 5.905], [7.008, 7.414, 7.455], [8.808, 6.131, 5.931], [6.715, 4.896, 8.219], [2.352, 7.602, 7.501], [0.482, 8.828, 13.249], [8.712, 0.802, 5.279], [2.086, 1.451, 12.555], [2.51, 1.845, 7.59], [4.531, 8.386, 15.95], [6.916, 5.814, 11.89], [1.744, 6.165, 12.404], [8.941, 1.507, 23.437], [3.763, 6.816, 19.334], [8.776, 10.11, 19.405], [2.743, 6.521, 17.502], [10.164, 10.27, 17.949], [8.911, 3.258, 21.483], [2.26, 10.28, 17.624], [2.221, 1.484, 19.537], [1.257, 8.493, 23.51], [4.796, 8.549, 19.907], [8.086, 5.687, 17.417], [2.416, 5.0, 19.548], [5.066, 4.995, 21.967], [8.945, 8.499, 23.446], [8.908, 10.246, 21.491], [2.352, 8.408, 19.317], [6.186, 3.249, 21.67], [3.696, 1.5, 23.449], [8.914, 6.757, 21.481], [2.155, 10.299, 14.708], [0.941, 6.752, 21.681], [3.501, 3.178, 19.322], [8.934, 2.752, 14.561], [10.157, 5.073, 19.813], [3.697, 8.49, 23.437], [7.655, 6.748, 23.063], [4.243, 0.947, 15.772], [10.321, 5.003, 21.968], [7.05, 0.089, 16.151], [10.426, 6.768, 17.862], [7.65, 3.253, 23.063], [3.662, 6.729, 21.489], [8.837, 6.666, 19.253], [3.572, 10.223, 19.401], [10.321, 8.498, 21.98], [3.656, 10.252, 21.492], [3.657, 3.24, 21.483], [3.695, 4.986, 23.443], [10.322, 1.501, 21.975], [1.254, 1.501, 23.505], [1.252, 5.001, 23.501], [7.653, 10.25, 23.071], [6.473, 8.875, 17.208], [1.085, 4.859, 16.03], [0.934, 3.251, 21.684], [2.406, 10.247, 23.08], [6.506, 8.496, 23.495], [0.935, 10.248, 21.697], [8.828, 3.426, 19.421], [6.196, 4.85, 18.183], [6.5, 5.0, 23.492], [4.808, 10.142, 17.758], [8.942, 5.007, 23.434], [1.05, 5.028, 18.112], [5.995, 1.529, 17.48], [7.563, 5.122, 19.73], [6.713, 2.546, 15.819], [2.405, 6.743, 23.074], [0.84, 8.589, 17.971], [10.253, 3.344, 18.026], [5.065, 1.5, 21.973], [10.062, 8.451, 19.818], [6.503, 1.506, 23.496], [9.771, 1.507, 19.777], [7.776, 8.317, 18.681], [5.073, 8.494, 21.97], [0.794, 1.543, 18.087], [6.18, 10.25, 21.686], [7.532, 7.853, 15.866], [2.405, 3.247, 23.072], [6.187, 6.745, 21.672], [4.898, 4.969, 19.793], [9.702, 0.008, 14.755], [8.174, 1.07, 14.869], [2.335, 8.51, 11.465], [7.61, 5.182, 14.732], [0.682, 3.841, 13.819], [4.007, 6.566, 16.104], [4.855, 3.252, 17.838], [1.616, 3.23, 15.712], [2.219, 3.22, 17.616], [9.641, 2.07, 12.236], [3.042, 3.029, 14.74], [2.826, 6.351, 14.83], [0.798, 1.754, 16.063], [3.145, 1.354, 14.007], [3.476, 9.964, 16.203], [5.337, 6.796, 17.93], [5.805, 3.41, 13.444], [5.295, 5.083, 15.99], [4.784, 1.456, 19.77], [10.095, 6.488, 14.646], [7.14, 0.261, 18.62], [6.321, 4.036, 14.972], [1.127, 5.74, 14.118], [8.516, 6.373, 15.7]]}, "run_times": ["melt and quench of 2 cells with the learned potential PET-MAD, 64 runs (168 atoms): 2,078 to 5,121 s each on 4 vCPUs (AMD EPYC, Intel Xeon).", "r²SCAN relaxation, 128 runs (168 atoms): 101 to 669 s each on 16 vCPUs (AMD EPYC, Intel Xeon).", "HSE06 single point, 4 runs (168 atoms): 376 to 597 s each on 16 vCPUs (AMD EPYC)."]}